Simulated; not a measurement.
{"formula": "SrMo2O5(SeO3)2", "space_group": "P-1", "property": "spin–orbit splittings at the band edges", "method": {"name": "r²SCAN with spin–orbit coupling", "program": "dft", "known_error": "In our tests on 11 semiconductors with no atom heavier than tellurium, r²SCAN's split-off energies were typically 5% under the measured ones (in Carrier and Wei, arXiv:cond-mat/0403409), while its gaps are usually too narrow, and its spin splittings have had only one test against measurement (Sakano et al., arXiv:1205.3005)."}, "notes": ["The bands, and so the gap, were made self-consistent with spin–orbit coupling, with no atom moved.", "The crystal has an inversion, which with time reversal keeps every level twofold, so no band's spins are split.", "Coordinates of k are in the reciprocal axes of the conventional cell.", "The remaining notes are on the crystal's structure and ground state.", "The gap in r²SCAN+rVV10 is typically 20 to 30% too narrow, by our tests."], "structure": {"cell": {"a": 7.782, "b": 8.14, "c": 8.801, "alpha": 83.16, "beta": 65.33, "gamma": 66.4}, "sites": [["Sr", "2i", 0.0748, 0.2241, 0.4748], ["Mo", "2i", 0.2232, 0.9664, 0.0503], ["Mo", "2i", 0.2301, 0.3736, 0.8031], ["Se", "2i", 0.256, 0.5508, 0.1455], ["Se", "2i", 0.2687, 0.7699, 0.6843], ["O", "2i", 0.0984, 0.5217, 0.0647], ["O", "2i", 0.1063, 0.9027, 0.8713], ["O", "2i", 0.1199, 0.7809, 0.1948], ["O", "2i", 0.14, 0.6293, 0.7153], ["O", "2i", 0.1703, 0.4846, 0.3384], ["O", "2i", 0.1864, 0.8967, 0.5476], ["O", "2i", 0.2335, 0.1691, 0.9248], ["O", "2i", 0.2598, 0.0296, 0.2091], ["O", "2i", 0.2769, 0.2803, 0.6176], ["O", "2i", 0.4506, 0.802, 0.9293], ["O", "2i", 0.4537, 0.3881, 0.7779]], "relaxed_in": "r²SCAN+rVV10", "starting_structure": "a measured one from the Crystallography Open Database"}, "values": {"r²SCAN_gap_without_the_coupling_eV": 2.76, "r²SCAN_gap_with_the_coupling_eV": 2.75, "valence_top_at": "near k = (0.23, −0.13, 0.12)", "conduction_bottom_at": "zone-boundary point k = (0, 0.5, −0.5)", "valence_spin_splitting_meV": 0, "valence_spin_splitting_coefficient_α_eV_Å": 0, "conduction_spin_splitting_meV": 0, "conduction_spin_splitting_coefficient_α_eV_Å": 0}, "ground_state": {"method": "r²SCAN+rVV10", "program": "dft", "energy_above_hull_meV_per_atom": 0, "magnetic_order": "none"}, "notes_on_the_results": {"notes": ["Without the coupling, neither edge is a threefold level that lies clear of the other bands, so no split-off energy is given."]}, "run_times": {"this_property": ["r²SCAN single point, 2 runs (32 atoms): 8 s (3×3×3 k-mesh) and 26 s (100 k-points) on 16 vCPUs (AMD EPYC).", "r²SCAN single point with band energies, 3 runs (32 atoms, 3×3×3 k-mesh): from 10 s (bands at 15 k-points) to 25 s (bands at 121 k-points) on 16 vCPUs (AMD EPYC), summing to 53 s.", "r²SCAN+SOC single point with band energies (32 atoms, 3×3×3 k-mesh, with a search for the band edges over many further k-points): 36 s on 16 vCPUs (AMD EPYC).", "Together these used 33 vCPU-minutes."]}}